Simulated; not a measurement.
{"formula": "Cu3(AsO4)2", "space_group": "P2_1/c", "property": "Bader charges", "method": {"name": "r²SCAN+U (U = 3 eV on Cu), with Bader's analysis of the density", "program": "our DFT code", "known_error": "In our tests on over 100 crystals, our DFT code's and VASP's mean charges of an element differed by 0.01 e in the median, and by about 0.3 e at most, in perchlorates, where our DFT code's match a calculation with all the electrons."}, "notes": ["A Bader charge is not an oxidation state: in a salt it's usually smaller, and in an alloy it also counts how the atoms share the space.", "Our own script averages the atoms' charges, and gives any maximum of the density on a bond between two like atoms of a non-metal or metalloid to those atoms.", "The remaining notes are on the crystal's structure and ground state.", "In our tests on ten oxides and oxychlorides of divalent Cu, the gap in r²SCAN with a U missed measured ones by 0.4 eV on average, and was from 1.0 too narrow to 0.4 too wide.", "r²SCAN+U can choose the wrong magnetic order, or give one to a crystal that really has none."], "structure": {"cell": {"a": 5.402, "b": 11.613, "c": 5.093, "beta": 111.65}, "sites": [["Cu", "2a", 0, 0, 0], ["Cu", "4e", 0.3594, 0.1628, 0.746], ["As", "4e", 0.2366, 0.6154, 0.1083], ["O", "4e", 0.0394, 0.1853, 0.4083], ["O", "4e", 0.2315, 0.0096, 0.7887], ["O", "4e", 0.2806, 0.5829, 0.8042], ["O", "4e", 0.4897, 0.1872, 0.1735]], "relaxed_in": "r²SCAN+U (U = 3 eV on Cu)", "starting_structure": "a measured one from the Crystallography Open Database"}, "values": {"mean_charges_e": {"Cu": 1.3, "As": 2.82, "O": -1.19}, "mean_basin_volumes_Å3": {"Cu": 10.1, "As": 7.4, "O": 12.9}}, "ground_state": {"method": "r²SCAN+U", "program": "our DFT code", "energy_above_hull_meV_per_atom": 0, "magnetic_order": "antiferromagnetic"}, "run_times": {"this_property": ["Our DFT code, r²SCAN+U single point with Bader charges (26 atoms, 140 k-points, spin-polarised): 84 s on 16 vCPUs (AMD EPYC)."]}}